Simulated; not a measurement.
{"formula": "Cs4Zr6BBr17", "space_group": "P-42_1m", "property": "band gap", "method": {"name": "HSE06, without phonons or spin–orbit coupling, but for the values that name the coupling", "program": "dft", "known_error": "In our tests on 150 semiconductors to which it gave 1 to 4 eV, HSE06 missed the measured gap by 0.3 eV on average, and was up to about 1 eV too narrow in ionic ones."}, "structure": {"cell": {"a": 12.545, "c": 11.512}, "sites": [["Cs", "8f", 0.024, 0.2231, 0.1611], ["Zr", "4e", 0.0936, 0.5936, 0.5191], ["Zr", "4e", 0.0937, 0.5937, 0.8059], ["Zr", "4e", 0.3687, 0.8687, 0.3406], ["B", "2c", 0, 0.5, 0.6626], ["Br", "2a", 0, 0, 0], ["Br", "2c", 0, 0.5, 0.3296], ["Br", "2c", 0, 0.5, 0.9955], ["Br", "4e", 0.2053, 0.7053, 0.3366], ["Br", "4e", 0.2075, 0.7075, 0.9779], ["Br", "4e", 0.2128, 0.7128, 0.6634], ["Br", "8f", 0.0408, 0.2403, 0.4989], ["Br", "8f", 0.045, 0.2431, 0.8242]], "relaxed_in": "r²SCAN+rVV10", "starting_structure": "a calculated one from the Materials Project"}, "values": {"band_gap_eV": 1.63, "gap_type": "indirect", "valence_top_at": "Z", "conduction_bottom_at": "M", "least_direct_gap_eV": 1.69, "least_direct_gap_at": "Z", "band_gap_with_spin_orbit_eV": 1.63}, "ground_state": {"method": "r²SCAN+rVV10", "program": "dft", "energy_above_hull_meV_per_atom": 0, "band_gap_eV": 1.18, "magnetic_order": "none"}, "notes_on_the_results": {"notes": ["Spin–orbit coupling doesn't change the gap in r²SCAN on this structure, and so is taken not to change HSE06's."]}, "run_times": {"this_property": ["HSE06 single point with band energies (56 atoms, 2 k-points, bands at 4 k-points): 77 s on 32 vCPUs (AMD EPYC).", "r²SCAN single point (56 atoms, 8 k-points): 56 s on 4 vCPUs (AMD EPYC).", "r²SCAN single point (56 atoms, 36 k-points): 37 s on 16 vCPUs (AMD EPYC).", "r²SCAN single point with band energies, 2 runs (56 atoms, 8 k-points): 41 s (bands at 20 k-points) and 64 s (bands at 26 k-points) on 16 vCPUs (AMD EPYC).", "r²SCAN+SOC single point with band energies (56 atoms, 8 k-points, with a search for the band edges over many further k-points): 11 min on 16 vCPUs (AMD EPYC).", "Together these used 4.4 vCPU-hours.", "Of these, the runs added for a study of the band edges with spin–orbit coupling (methods run: r²SCAN, r²SCAN+SOC) used 3.7 vCPU-hours.", "A calculation may also rest on runs that weren't added for it."]}}